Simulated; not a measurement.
{"formula": "Gd4Ni2Zn3", "space_group": "P2/m", "property": "relaxed structure and formation energy", "method": {"name": "r²SCAN", "program": "dft", "known_error": "On alloys and other crystals with few anions or none in our tests, it missed measured formation enthalpies by 0.05 eV per atom and volumes by 1.5% on average. Its competing phases and elements may have used any of our builds. Put on one zero, their energies agreed within 0.13 meV per atom in nine of ten, but about one magnetic run in fifty ended in another state."}, "notes": ["A learned potential took the relaxation's first steps, and DFT finished it. No distortion of lower symmetry was looked for, except any that an order of spins or orbitals brings, so the crystal may be unstable against one.", "The hull is built from a list of measured and predicted phases of these elements, in the same method. Most of those were relaxed by a learned potential and then loosely by DFT, which in a few left the potential's cell as it was.", "In our tests the cohesive energies of 22 transition metals missed by 0.4 eV per atom on average, and a compound carries its elements' errors in proportion.", "The states at the Fermi level are averaged over about 0.1 eV.", "A label such as Gd1 counts that element's sites, in the structure's order.", "The formation energy is relative to ferromagnetic hcp Gd, ferromagnetic fcc Ni and hcp Zn.", "Our list of phases has no other structure of this formula, so none was compared.", "r²SCAN can choose the wrong magnetic order in a metal."], "structure": {"cell": {"a": 7.068, "b": 3.611, "c": 7.652, "beta": 105.69}, "sites": [["Gd", "2m", 0.0764, 0, 0.7156], ["Gd", "2m", 0.3888, 0, 0.2012], ["Ni", "2n", 0.3372, 0.5, 0.893], ["Zn", "1b", 0, 0.5, 0], ["Zn", "2n", 0.3115, 0.5, 0.5224]], "relaxed_in": "r²SCAN", "before_relaxation": {"source": "a calculated one from the Open Quantum Materials Database", "space_group": "P2/m", "cell": {"a": 7.117, "b": 3.596, "c": 7.717, "beta": 105.47}, "sites": [["Gd", "2m", 0.0765, 0, 0.7165], ["Gd", "2m", 0.3906, 0, 0.2013], ["Ni", "2n", 0.3399, 0.5, 0.8919], ["Zn", "1b", 0, 0.5, 0], ["Zn", "2n", 0.3074, 0.5, 0.5183]]}}, "values": {"formation_energy_eV_per_atom": -0.341, "energy_above_hull_meV_per_atom": 24, "cohesive_energy_eV_per_atom": 3.65, "band_gap_eV": 0.0, "states_at_fermi_level_per_eV_per_atom": 0.58, "unenhanced_sommerfeld_coefficient_mJ_per_K2_per_mol_of_atoms": 1.36, "density_g_per_cm3": 8.32, "volume_Å3_per_atom": 20.89, "magnetic_order": "antiferromagnetic", "kind_of_order_is_decided_in_this_method": true, "net_moment_μB_per_formula_unit": 0.0, "dimensions_of_bonding": 3, "is_polar": false, "nearest_neighbours_Å": {"Ni–Ni": 2.44, "Gd–Ni": 2.67, "Ni–Zn": 2.72, "Zn–Zn": 2.78}, "neighbours": {"Gd1": "2 Ni at 2.67 Å (85° apart), 6 Zn (2 at 2.99, 2 at 3.09 and 2 at 3.38 Å) and 6 Gd at 3.18 to 3.77 Å", "Gd2": "4 Ni (2 at 2.88 and 2 at 2.91 Å), 6 Zn (2 at 3.13, 2 at 3.21 and 2 at 3.30 Å) and 6 Gd at 3.51 to 3.82 Å", "Ni": "1 Ni at 2.44 Å, 6 Gd (2 at 2.67, 2 at 2.88 and 2 at 2.91 Å) and 2 Zn at 2.72 and 2.79 Å", "Zn1": "2 Ni at 2.72 Å and 8 Gd (4 at 2.99 and 4 at 3.30 Å)", "Zn2": "1 Zn at 2.78 Å, 1 Ni at 2.79 Å and 8 Gd at 3.09 to 3.38 Å"}, "lowest_mixture_of_other_formulas": [{"formula": "Gd2Ni2Zn", "space_group": "Immm", "share_of_atoms": 0.556, "formation_energy_eV_per_atom": -0.379, "structure_is_by_analogy": true}, {"formula": "GdZn", "space_group": "Pm-3m", "share_of_atoms": 0.444, "formation_energy_eV_per_atom": -0.347, "structure_is_from": "the Materials Project"}], "energy_above_that_mixture_meV_per_atom": 24}, "notes_on_the_results": {"notes": ["The relaxed crystal is itself among the listed phases, one from OQMD."]}, "run_times": {"relaxation_and_ground_state": ["The learned potential PET-OMat, first guess at the structure, which DFT may not use (9 atoms): 9 s on 4 vCPUs (AMD EPYC).", "r²SCAN single point, 2 runs (9 atoms, spin-polarised): 21 s (48 k-points) and 37 s (168 k-points, light settings) on 4 vCPUs (Intel Xeon).", "r²SCAN single point, 39 runs (spin-polarised): from 9 s (9 atoms, 180 k-points, light settings) to 71 s (18 atoms, 96 k-points, light settings) on 16 vCPUs (Intel Xeon), summing to 15 min.", "r²SCAN relaxation, 3 runs (spin-polarised, 5 steps): from 30 s (9 atoms, 200 k-points) to 62 s (18 atoms, 120 k-points) on 16 vCPUs (Intel Xeon), summing to 2.2 min.", "r²SCAN single point with band energies (18 atoms, 252 k-points, bands at 201 k-points, spin-polarised): 2.5 min on 16 vCPUs (Intel Xeon).", "Together these used 5.3 vCPU-hours."]}}